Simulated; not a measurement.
{"material": "amorphous SiO₂/largely crystalline HfO₂ with an oxide layer of Ra, at 3.6×10¹⁴ cations/cm²", "family": "thinner and thicker dipole layers between amorphous silica and largely crystalline hafnia", "design": {"dopant": "Ra", "codopant": null, "share": 50, "cations": 4}, "added_cations_1e14_per_cm2": {"Ra": 3.63}, "method": "Learned potentials made this structure. NEP89 quenched the two films, and PET-MAD relaxed them, and then, with every mass set to 25 u, melted the middle of the stack at 5000 K, held it at 3200 K for 4.5 ps, cooled it to 1400 K in 9 ps and then to 100 K, and relaxed it. r²SCAN at 500 eV (PAW, Γ point, dipole correction) then relaxed it for up to 12 steps, towards 0.12 eV/Å. Atoms tagged 0 stayed where the potentials put them, and those tagged 2 moved as one body. The undoped stacks' and crystalline oxides' values were calculated beforehand in the DFT code, with the same PAW files. A threshold shift is the vacuum step of a blank, which is the same stack with a layer of HfO₂, less this stack's. The blank's layer has as many cations as this one. What HSE06 adds to the blank is taken from a blank with eight. No cell was tested for whether bonds still join the silica to the hafnia.", "check_against_measurements": "At this dose the method failed its check. With La, Al and Y, mean shifts from the blank were 0.165 V off, where predicting no shift gives 0.166, though the three came out in the measured order. From the stack with no layer, which wasn't the check's zero, they were 0.05 V off. The measured values were interpolated or scaled from other doses, and the other elements and quantities are unchecked at this one. No measured shift was compared for Ra.", "limits": "There is no silicon channel, gate metal or fixed charge, and the layer was put at the interface by hand. The potentials have no explicit long-range electrostatics. PET-MAD's energies favour large dipoles more than r²SCAN's do, so it probably exaggerates differences between layers. The slab's free faces can set its gap. The melt's height is fixed by an assumed volume for each oxide, which the added thickness mostly repeats.", "note": "This is one small glass. Its step scatters from glass to glass by 0.6 to 1.2 V, depending on the layer, so only the mean of many is a prediction. A state's shares are as the DFT code divides it among the atoms, and another division would give other shares.", "zero_of_the_shifts": "The blank only adds HfO₂ to HfO₂, which should shift nothing, yet its vacuum step lies 0.21 ± 0.05 V from that of the stack with no layer, for an unknown cause. So the zero of these shifts is unsure by about that much, and those from the blank were mostly more negative than the measured ones.", "threshold_shift_of_all_cells_V": {"mean": -0.875, "standard_error": 0.082, "cells": 128, "mean_from_the_stack_with_no_layer": -0.662}, "r2SCAN": {"vacuum_step_hafnia_less_silica_eV": -0.158, "slab_gap_eV": 3.28, "highest_filled_state_shares": {"O": 0.95, "Si": 0.0, "Hf": 0.05, "Ra": 0.0}, "lowest_empty_state_shares": {"O": 0.49, "Si": 0.02, "Hf": 0.05, "Ra": 0.44}, "threshold_shift_V": -1.629, "largest_force_left_eV_per_angstrom": 0.083, "dopants": {"Ra": {"effective_coordination_number": 4.17, "oxygen_bond_angstrom": 2.654, "share_of_its_oxygens_on_Si": 0.39, "share_of_its_oxygens_on_Hf": 0.72}}, "Si_O_Si_bridges": 46, "oxygens_on_one_Si": 4, "O_O_bonds": 0}, "structure_from_the_learned_potentials": {"cell_angstrom": [10.5, 10.5, 29.0], "elements": "O O O O O Si Si O Si Si Si Si O O O O O O Si O O O Si O Si Si O Si Si O O O O O O Si O O O O Si O O O O Si Si Si O O O Si Si Si O O O O O O O Si O O O Si O O Si Si O O Hf O O O Hf Hf O O O O Hf O O Hf O O Hf O Hf O O O Hf O O O O O Hf Hf O O O O O O O Hf O O O O O O O Hf Hf Hf Hf O O O O O Hf O O Hf Hf O O Hf Hf O O Hf Hf O Hf Hf O O O Ra Ra Ra O Ra O O", "tags": "00011101110100101100001110110011101000110001010010101100001001111000111112211211212111211122221112222112222221121112112221112222221211211211122111111111", "positions_angstrom": [[0.65, 7.372, 8.939], [7.923, 1.244, 9.168], [8.606, 9.774, 6.154], [1.955, 2.781, 13.547], [3.211, 9.66, 10.561], [8.06, 6.606, 10.261], [7.054, 9.508, 6.597], [7.014, 6.543, 11.509], [8.179, 2.802, 9.501], [5.424, 6.76, 11.455], [3.577, 5.791, 7.53], [5.528, 0.763, 13.096], [9.646, 9.429, 8.462], [1.666, 3.479, 5.602], [8.952, 7.931, 10.444], [0.365, 2.667, 7.701], [0.308, 4.408, 12.354], [2.511, 6.611, 11.328], [6.63, 6.561, 7.332], [2.725, 1.775, 7.224], [2.504, 6.864, 6.93], [7.392, 6.573, 8.777], [2.656, 1.354, 13.168], [2.687, 0.34, 14.417], [6.842, 3.256, 12.135], [6.426, 0.661, 8.905], [5.514, 0.346, 10.178], [9.497, 4.128, 11.473], [10.016, 9.482, 6.894], [9.395, 3.806, 5.83], [9.557, 2.915, 10.387], [9.079, 5.386, 10.569], [6.816, 1.62, 12.578], [0.58, 0.2, 6.711], [4.208, 1.684, 12.823], [1.262, 1.297, 7.714], [8.175, 3.65, 8.143], [7.003, 2.709, 5.903], [6.952, 3.294, 10.5], [4.796, 5.494, 10.673], [0.353, 3.848, 6.554], [1.536, 0.612, 9.142], [5.041, 6.431, 7.621], [1.783, 0.831, 11.898], [3.737, 4.37, 6.784], [2.925, 6.815, 12.906], [5.783, 1.675, 6.213], [3.136, 2.977, 6.219], [8.397, 3.68, 12.607], [4.432, 2.27, 5.486], [5.204, 9.83, 12.433], [7.929, 3.869, 6.556], [3.198, 5.37, 10.504], [1.78, 10.393, 10.563], [6.676, 9.743, 8.17], [6.801, 7.912, 6.428], [5.627, 1.62, 7.847], [6.175, 0.134, 5.771], [4.59, 6.923, 12.868], [0.434, 5.36, 7.171], [0.163, 8.031, 6.477], [10.224, 8.505, 9.65], [0.579, 9.329, 10.761], [5.815, 4.054, 12.987], [2.179, 7.913, 13.709], [0.928, 6.899, 7.384], [2.892, 5.455, 8.961], [7.207, 5.324, 6.446], [4.78, 9.589, 10.881], [1.864, 4.121, 12.642], [2.634, 4.009, 11.216], [2.547, 5.302, 13.54], [6.858, 2.618, 18.079], [1.572, 0.145, 21.502], [10.316, 8.25, 23.512], [6.815, 9.299, 19.173], [3.201, 7.714, 18.05], [3.319, 1.561, 21.985], [8.881, 6.473, 17.769], [1.415, 1.227, 17.911], [6.82, 0.192, 23.456], [10.333, 6.553, 19.905], [10.317, 6.81, 21.988], [6.697, 2.917, 16.074], [8.668, 3.754, 17.812], [8.512, 5.242, 19.358], [5.068, 7.924, 21.698], [3.473, 9.279, 19.332], [1.587, 10.365, 19.366], [3.479, 2.154, 16.25], [5.068, 9.398, 23.086], [8.579, 5.396, 21.502], [3.318, 0.192, 23.458], [8.565, 7.922, 21.7], [3.119, 2.612, 18.209], [3.348, 1.28, 19.769], [5.796, 0.442, 14.664], [6.814, 8.25, 23.514], [5.068, 2.676, 21.694], [6.82, 5.441, 23.457], [5.069, 4.147, 23.085], [10.293, 2.62, 18.382], [10.338, 9.263, 19.727], [10.321, 5.441, 23.462], [3.319, 5.443, 23.46], [3.319, 8.252, 23.512], [8.58, 0.144, 21.502], [1.571, 5.395, 21.502], [10.321, 0.19, 23.46], [10.341, 7.791, 18.311], [1.471, 8.997, 17.721], [8.569, 2.673, 21.7], [3.288, 6.612, 19.834], [5.339, 0.815, 17.653], [10.276, 1.269, 19.872], [1.568, 7.923, 21.701], [4.702, 6.344, 17.656], [1.54, 5.177, 19.415], [3.317, 6.812, 21.987], [6.816, 6.812, 21.988], [1.569, 9.397, 23.087], [1.519, 6.528, 17.842], [6.786, 6.481, 19.777], [8.64, 1.289, 17.771], [5.073, 0.149, 21.501], [10.32, 3.0, 23.509], [8.569, 9.396, 23.087], [6.817, 3.002, 23.511], [1.571, 2.673, 21.698], [1.571, 4.146, 23.087], [8.604, 10.368, 19.256], [3.321, 3.001, 23.511], [1.459, 3.753, 17.837], [5.062, 5.185, 19.374], [6.818, 1.563, 21.986], [9.073, 9.186, 17.51], [4.964, 3.563, 17.995], [8.572, 4.147, 23.086], [5.201, 10.414, 19.465], [6.831, 1.299, 19.8], [4.274, 0.368, 15.97], [10.32, 1.56, 21.985], [5.07, 5.397, 21.5], [10.299, 4.048, 19.765], [6.833, 4.037, 19.523], [4.677, 4.36, 15.278], [8.48, 2.037, 14.962], [0.828, 9.287, 15.133], [3.995, 8.988, 16.567], [6.864, 7.845, 17.05], [3.236, 4.089, 19.662], [5.24, 8.096, 10.531]]}, "structure_after_r2SCAN": {"cell_angstrom": [10.5, 10.5, 29.0], "elements": "O O O O O Si Si O Si Si Si Si O O O O O O Si O O O Si O Si Si O Si Si O O O O O O Si O O O O Si O O O O Si Si Si O O O Si Si Si O O O O O O O Si O O O Si O O Si Si O O Hf O O O Hf Hf O O O O Hf O O Hf O O Hf O Hf O O O Hf O O O O O Hf Hf O O O O O O O Hf O O O O O O O Hf Hf Hf Hf O O O O O Hf O O Hf Hf O O Hf Hf O O Hf Hf O Hf Hf O O O Ra Ra Ra O Ra O O", "tags": "00011101110100101100001110110011101000110001010010101100001001111000111112211211212111211122221112222112222221121112112221112222221211211211122111111111", "positions_angstrom": [[0.65, 7.372, 8.939], [7.923, 1.244, 9.168], [8.606, 9.774, 6.154], [1.877, 3.014, 13.504], [3.218, 9.85, 10.728], [8.046, 6.647, 10.264], [7.054, 9.508, 6.597], [7.022, 6.662, 11.526], [8.15, 2.812, 9.527], [5.43, 6.851, 11.474], [3.577, 5.791, 7.53], [5.363, 0.963, 13.192], [9.646, 9.429, 8.462], [1.666, 3.479, 5.602], [8.972, 7.949, 10.446], [0.365, 2.667, 7.701], [0.256, 4.613, 12.264], [2.573, 6.779, 11.238], [6.63, 6.561, 7.332], [2.725, 1.775, 7.224], [2.504, 6.864, 6.93], [7.392, 6.573, 8.777], [2.489, 1.558, 13.14], [2.477, 0.708, 14.495], [6.794, 3.343, 12.179], [6.426, 0.661, 8.905], [5.542, 0.396, 10.2], [9.436, 4.172, 11.48], [10.016, 9.482, 6.894], [9.395, 3.806, 5.83], [9.526, 2.94, 10.41], [8.997, 5.385, 10.521], [6.702, 1.743, 12.689], [0.58, 0.2, 6.711], [4.037, 1.753, 12.684], [1.262, 1.297, 7.714], [8.175, 3.65, 8.143], [7.003, 2.709, 5.903], [6.928, 3.294, 10.522], [4.832, 5.624, 10.614], [0.353, 3.848, 6.554], [1.536, 0.612, 9.142], [5.041, 6.431, 7.621], [1.591, 0.98, 11.902], [3.737, 4.37, 6.784], [2.922, 7.017, 12.824], [5.783, 1.675, 6.213], [3.136, 2.977, 6.219], [8.36, 3.746, 12.63], [4.432, 2.27, 5.486], [5.254, 9.973, 12.555], [7.929, 3.869, 6.556], [3.232, 5.48, 10.497], [1.746, 10.484, 10.622], [6.676, 9.743, 8.17], [6.801, 7.912, 6.428], [5.627, 1.62, 7.847], [6.175, 0.134, 5.771], [4.596, 6.977, 12.882], [0.434, 5.36, 7.171], [0.163, 8.031, 6.477], [10.246, 8.52, 9.655], [0.605, 9.346, 10.742], [5.748, 4.204, 12.946], [2.292, 8.238, 13.537], [0.928, 6.899, 7.384], [2.892, 5.455, 8.961], [7.207, 5.324, 6.446], [4.79, 9.723, 11.014], [1.795, 4.344, 12.62], [2.643, 4.17, 11.247], [2.406, 5.573, 13.502], [6.46, 3.398, 18.234], [1.122, 0.973, 21.694], [9.866, 9.078, 23.704], [6.39, 10.094, 19.469], [2.752, 8.508, 18.32], [2.87, 2.39, 22.177], [8.442, 7.286, 17.973], [0.971, 2.072, 18.113], [6.371, 1.02, 23.649], [9.907, 7.384, 20.094], [9.868, 7.638, 22.18], [6.427, 3.44, 16.223], [8.212, 4.575, 18.044], [8.058, 6.065, 19.548], [4.618, 8.753, 21.89], [3.075, 10.102, 19.535], [1.144, 11.208, 19.552], [3.091, 2.78, 16.384], [4.619, 10.226, 23.279], [8.13, 6.224, 21.694], [2.869, 1.021, 23.65], [8.116, 8.75, 21.892], [2.671, 3.424, 18.317], [2.92, 2.121, 19.909], [5.469, 0.842, 14.806], [6.365, 9.079, 23.707], [4.618, 3.504, 21.887], [6.37, 6.269, 23.649], [4.619, 4.976, 23.278], [9.847, 3.456, 18.582], [9.87, 10.09, 19.953], [9.872, 6.27, 23.654], [2.869, 6.271, 23.652], [2.87, 9.08, 23.705], [8.13, 0.973, 21.694], [1.121, 6.223, 21.695], [9.871, 1.018, 23.652], [9.87, 8.648, 18.522], [1.036, 9.819, 18.008], [8.119, 3.502, 21.892], [2.786, 7.423, 20.055], [5.003, 1.422, 17.778], [9.849, 2.1, 20.072], [1.118, 8.751, 21.894], [4.255, 7.154, 17.903], [1.093, 5.998, 19.586], [2.867, 7.641, 22.179], [6.366, 7.64, 22.18], [1.119, 10.226, 23.28], [1.072, 7.354, 17.974], [6.34, 7.289, 19.97], [8.208, 2.099, 18.02], [4.624, 0.977, 21.694], [9.871, 3.829, 23.701], [8.119, 10.225, 23.279], [6.367, 3.83, 23.703], [1.122, 3.501, 21.89], [1.121, 4.975, 23.279], [8.15, 11.171, 19.482], [2.871, 3.829, 23.704], [1.007, 4.588, 18.0], [4.638, 5.959, 19.543], [6.368, 2.392, 22.178], [8.578, 10.011, 17.726], [4.551, 4.333, 18.081], [8.122, 4.975, 23.279], [4.793, 11.223, 19.668], [6.367, 2.136, 19.993], [3.915, 1.019, 16.125], [9.87, 2.388, 22.178], [4.62, 6.226, 21.693], [9.871, 4.874, 19.964], [6.373, 4.846, 19.688], [4.583, 4.885, 15.294], [8.098, 2.04, 15.308], [0.964, 9.286, 15.283], [3.428, 9.667, 16.684], [6.372, 8.646, 17.27], [2.805, 4.904, 19.783], [5.224, 8.231, 10.623]]}, "run_times": ["melt and quench of 2 cells with the learned potential PET-MAD, 64 runs (152 atoms): 1,861 to 4,522 s each on 4 vCPUs (AMD EPYC, Intel Xeon).", "r²SCAN relaxation, 128 runs (152 atoms): 225 to 1,373 s each on 16 vCPUs (AMD EPYC, Intel Xeon).", "HSE06 single point, 4 runs (152 atoms): 377 to 443 s each on 16 vCPUs (AMD EPYC)."]}